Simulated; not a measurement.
{"material": "LaNi", "space_group": "Cmcm (63)", "method": "Plane-wave PAW DFT in our DFT code, on a perfect, fully ordered crystal, which may really be disordered, or stable only at another pressure or temperature. The main method, r²SCAN, relaxed it at 0 K within its space group, and searched its primitive cell for a lower electronic or magnetic state. Its Fermi surface is in r²SCAN, PBEsol, LAK (the meta-GGA of Lebeda, Aschebrock and Kümmel), HSE06 and r²SCAN with spin–orbit coupling, all from that structure and any moments, with no further search. Spin–orbit coupling is left out unless it's named. The interpolated bands were cut into sheets at a row of energies, for a thermal mean at 295 K, and Chambers's formula was summed over the electrons' semiclassical orbits on them, without magnetic breakdown. Except in any section on phonons, the scattering isn't calculated. Every state is assumed to have either the same mean free path λ or the same relaxation time, whose size then cancels from the weak-field Hall coefficient. In r²SCAN, PBEsol, LAK and r²SCAN with spin–orbit coupling the sheets are the program's coarser ones, since the run with the usual ones failed. The Hall tensors for assumed scattering in r²SCAN, PBEsol, LAK and r²SCAN with spin–orbit coupling, at 295 K, and any bands' parts of them, come instead from further runs, in which our own code summed the weak-field limit of Chambers's formula over the sheets' triangles, with no orbits. Those sheets were cut at the usual accuracy, though in PBEsol, LAK and r²SCAN with spin–orbit coupling without the program's optional refinement.", "definitions": "The Hall tensor R is that of E = (R B) × J, and is negative for electrons. Its mean is a third of its trace. The Hall density is 1/|eR|, from that mean, and counts the carriers only for a single round pocket. ρλ is the resistivity times an equal path, and its mean is that of the mean conductivity. The Hall mobility is the size of the mean R over the mean resistivity, so in an anisotropic metal it mixes directions. It's left out where the anisotropy is extreme, or puts it above the mobility for every choice of axes. The ballistic conductance is per area of the named plane. x lies along a, y in the plane of a and b, and z at right angles to both.", "tests": "Our tests, as shares of a Hall tensor's largest component (or of 0.5e-10 m³/C, if that is more), for assumed scattering: in the main method, finer meshes and sheets moved about 4,000 metals' tensors at 0 K by a median 0.3%, about one in 100 by over 10%, and the worst by 56%. Our own sum over the triangles stands in for the orbits where the usual sheets failed, where ρλ differs over tenfold between directions, or where the tensors at 0 and 295 K lie very far apart. In PBEsol, VASP with BoltzTraP2 repeated 131 cells of up to 8 atoms within a median 2.5% for equal paths and 5% for equal times, though a tenth were over about 20% off, and the worst 73%. The finer settings moved the mean transverse magnetoresistance at 100 T nm by a median 0.3% of itself and up to 20%, where it's over 0.001%. HSE06's k-mesh is twice as coarse as the others', and neither it nor the phonons' meshes were tested.", "lab_check": "Our Hall coefficients missed their lab check, which was fixed beforehand for equal paths. In 15 nonmagnetic compounds at room temperature, two of them silicides and none an aluminide, the main method's differed from the measured ones by a median 59%, with one sign wrong, and 5 of 14 elements' signs were wrong too. For equal times the compounds' differed by 57%, with no sign wrong. With the phonons' own scattering they differed by 39%, with no sign wrong, in the 14 that gave a value. Most of the measurements are of films or were read off figures, and three doubtful ones were left out. Other studies of three of our worst misses, which we looked for only afterwards, differ from those used by up to tenfold and lie nearer to ours, so these figures may overstate our errors up to twofold.", "series": ["The La–Ni system: Hall coefficients", "Crystals in Cmcm with 2 Ni and 2 X in the primitive cell: Hall coefficients", "Crystals in Cmcm with 2 La and 2 X in the primitive cell: Hall coefficients"], "doubts": ["Some of these results are doubtful; see the notes after them."], "with_the_phonons'_scattering": {"method": "The linearised Boltzmann equation was solved at 295 K, at each functional's own 0 K lattice and without spin–orbit coupling, with harmonic phonons and their couplings from density-functional perturbation theory. It leaves out thermal expansion, anharmonicity, defects and all other scattering. The mean free path is ρλ over the resistivity, averaged over three axes.", "by_method": {"r²SCAN": {"Hall_coefficient_1e-10_m3_C": {"field along a": -1.93, "field along b": 0.433, "field along c": -0.673, "mean": -0.722}, "resistivity_uohm_cm": {"along a": 38.4, "along b": 82.6, "along c": 31.6, "mean": 43.0}, "mean_free_path_nm": 2.69, "Hall_mobility_cm2_V_s": 1.7, "cell_lengths_A": [3.819, 11.046, 4.315]}, "PBEsol": {"Hall_coefficient_1e-10_m3_C": {"field along a": -1.63, "field along b": 0.683, "field along c": -0.439, "mean": -0.462}, "resistivity_uohm_cm": {"along a": 29.4, "along b": 59.2, "along c": 25.3, "mean": 33.2}, "mean_free_path_nm": 3.37, "Hall_mobility_cm2_V_s": 1.4, "cell_lengths_A": [3.787, 10.692, 4.284]}, "RPBE": {"Hall_coefficient_1e-10_m3_C": {"field along a": -2.38, "field along b": 0.583, "field along c": -1.08, "mean": -0.959}, "resistivity_uohm_cm": {"along a": 31.2, "along b": 61.6, "along c": 24.5, "mean": 33.7}, "mean_free_path_nm": 3.61, "Hall_mobility_cm2_V_s": 2.8, "cell_lengths_A": [3.909, 11.102, 4.419]}}, "the_resistivity's_lab_check": "This method missed its lab check. At room temperature the main method differed from the measured phonon-limited resistivities of 10 compounds by a factor of 1.6 on average (7 too low). Studies of one compound can differ by 70%. It differed from 16 less certain values, most of which include defects' resistance, by a factor of 1.9 on average (15 too low)."}, "Hall_coefficient_at_295_K_for_assumed_scattering_1e-10_m3_C": {"r²SCAN": {"equal_mean_free_paths": {"field along a": -3.01, "field along b": 0.085, "field along c": 0.056, "mean": -0.956}, "equal_relaxation_times": {"field along a": -2.09, "field along b": 0.008, "field along c": -0.935, "mean": -1.01}}, "PBEsol": {"equal_mean_free_paths": {"field along a": -2.94, "field along b": 0.153, "field along c": -0.129, "mean": -0.973}, "equal_relaxation_times": {"field along a": -2.12, "field along b": 0.024, "field along c": -1.02, "mean": -1.04}}, "LAK": {"equal_mean_free_paths": {"field along a": -2.83, "field along b": 0.11, "field along c": -0.086, "mean": -0.935}, "equal_relaxation_times": {"field along a": -2.13, "field along b": 0.005, "field along c": -1.11, "mean": -1.08}}, "HSE06": {"equal_mean_free_paths": {"field along a": -2.64, "field along b": 0.229, "field along c": -0.735, "mean": -1.05}, "equal_relaxation_times": {"field along a": -2.69, "field along b": 0.132, "field along c": -1.06, "mean": -1.21}}, "r²SCAN with spin–orbit coupling": {"equal_mean_free_paths": {"field along a": -2.77, "field along b": -0.205, "field along c": -0.181, "mean": -1.05}, "equal_relaxation_times": {"field along a": -1.76, "field along b": -0.241, "field along c": -1.07, "mean": -1.02}}}, "its_mean_for_equal_paths": {"sign": "All 5 methods with a value have it negative, though they share that assumption.", "range_across_methods_1e-10_m3_C": 0.115, "as_percent_of_their_mean_size": 12.0}, "from_that_mean": {"r²SCAN": {"sign": "as of electrons", "Hall_density_1e22_per_cm3": 6.53, "Hall_density_per_atom": 1.49, "Hall_mobility_for_each_nm_of_path_cm2_V_s": 0.813}, "PBEsol": {"sign": "as of electrons", "Hall_density_1e22_per_cm3": 6.41, "Hall_density_per_atom": 1.46, "Hall_mobility_for_each_nm_of_path_cm2_V_s": 0.813}, "LAK": {"sign": "as of electrons", "Hall_density_1e22_per_cm3": 6.67, "Hall_density_per_atom": 1.52, "Hall_mobility_for_each_nm_of_path_cm2_V_s": 0.786}, "HSE06": {"sign": "as of electrons", "Hall_density_1e22_per_cm3": 5.95, "Hall_density_per_atom": 1.35, "Hall_mobility_for_each_nm_of_path_cm2_V_s": 0.855}, "r²SCAN with spin–orbit coupling": {"sign": "as of electrons", "Hall_density_1e22_per_cm3": 5.92, "Hall_density_per_atom": 1.35, "Hall_mobility_for_each_nm_of_path_cm2_V_s": 0.874}}, "by_band_in_r²SCAN_for_equal_paths": {"about": "The bands near the Fermi level, upwards in energy, but for those with next to no part. Two that a screw axis sticks together on a face of the zone count as one.", "bands": [{"percent_of_the_conductivity": 97.0, "part_of_the_mean_Hall_coefficient_1e-10_m3_C": 0.05}, {"percent_of_the_conductivity": 3.0, "part_of_the_mean_Hall_coefficient_1e-10_m3_C": -1.01}]}, "magnetoresistance": {"about": "The rise of the resistivity in a field, in % and to no finer than 0.001, for equal paths. It depends only on the field times the path. A mean is over fields and currents along x, y and z. These values have no lab check.", "transverse_mean": {"r²SCAN": {"100 T nm": 1.5, "1000 T nm": 30.0}, "PBEsol": {"100 T nm": 1.4, "1000 T nm": 30.0}, "LAK": {"100 T nm": 1.5, "1000 T nm": 30.0}, "HSE06": {"100 T nm": 1.2, "1000 T nm": 28.0}, "r²SCAN with spin–orbit coupling": {"100 T nm": 1.5, "1000 T nm": 32.0}}, "longitudinal_mean": {"r²SCAN": {"100 T nm": 0.99, "1000 T nm": 19.0}, "PBEsol": {"100 T nm": 0.89, "1000 T nm": 19.0}, "LAK": {"100 T nm": 0.98, "1000 T nm": 19.0}, "HSE06": {"100 T nm": 0.75, "1000 T nm": 18.0}, "r²SCAN with spin–orbit coupling": {"100 T nm": 0.79, "1000 T nm": 17.0}}, "in_r²SCAN_at_100_T_nm": {"field along x": {"current along x": 0.81, "current along y": 2.9, "current along z": 0.77}, "field along y": {"current along x": 1.3, "current along y": 1.5, "current along z": 1.0}, "field along z": {"current along x": 1.3, "current along y": 2.1, "current along z": 0.66}}}, "Fermi_surface": {"r²SCAN": {"rho_lambda_1e-16_ohm_m2": {"along a": 11.2, "along b": 19.9, "along c": 8.65, "mean": 11.8}, "mean_speed_1e5_m_s": 4.87, "ballistic_conductance_1e15_S_m2": {"(001)": 0.763, "(100)": 0.625, "(010)": 0.452, "(110)": 0.614, "(101)": 0.722, "(011)": 0.726, "(111)": 0.709}}, "PBEsol": {"rho_lambda_1e-16_ohm_m2": {"along a": 11.6, "along b": 20.0, "along c": 8.72, "mean": 12.0}, "mean_speed_1e5_m_s": 4.59, "ballistic_conductance_1e15_S_m2": {"(001)": 0.754, "(100)": 0.61, "(010)": 0.444, "(110)": 0.599, "(101)": 0.705, "(011)": 0.719, "(111)": 0.692}}, "LAK": {"rho_lambda_1e-16_ohm_m2": {"along a": 11.2, "along b": 20.7, "along c": 8.71, "mean": 11.9}, "mean_speed_1e5_m_s": 4.87, "ballistic_conductance_1e15_S_m2": {"(001)": 0.756, "(100)": 0.62, "(010)": 0.442, "(110)": 0.608, "(101)": 0.719, "(011)": 0.719, "(111)": 0.705}}, "HSE06": {"rho_lambda_1e-16_ohm_m2": {"along a": 12.5, "along b": 19.7, "along c": 8.82, "mean": 12.3}, "mean_speed_1e5_m_s": 5.86, "ballistic_conductance_1e15_S_m2": {"(001)": 0.742, "(100)": 0.575, "(010)": 0.445, "(110)": 0.566, "(101)": 0.688, "(011)": 0.705, "(111)": 0.674}}, "r²SCAN with spin–orbit coupling": {"rho_lambda_1e-16_ohm_m2": {"along a": 11.4, "along b": 20.6, "along c": 8.88, "mean": 12.1}, "mean_speed_1e5_m_s": 4.78, "ballistic_conductance_1e15_S_m2": {"(001)": 0.74, "(100)": 0.611, "(010)": 0.438, "(110)": 0.6, "(101)": 0.708, "(011)": 0.706, "(111)": 0.694}}}, "at_0_K": {"Hall_coefficient_1e-10_m3_C": {"r²SCAN": {"equal_mean_free_paths": {"field along a": -3.7, "field along b": -0.214, "field along c": -0.442, "mean": -1.45}, "equal_relaxation_times": {"field along a": -2.54, "field along b": -0.093, "field along c": -1.1, "mean": -1.24}}}, "largest_change_of_a_component_with_finer_meshes_and_sheets_in_r²SCAN": {"equal_mean_free_paths": {"1e-10_m3_C": 0.003, "percent_of_the_largest_component": 0.1}, "equal_relaxation_times": {"1e-10_m3_C": 0.002, "percent_of_the_largest_component": 0.1}}}, "copper_calculated_likewise": {"Hall_coefficient_at_295_K_1e-10_m3_C": {"with_the_phonons'_scattering": {"r²SCAN": -0.399, "PBEsol": -0.389, "RPBE": -0.477}, "equal_mean_free_paths": {"r²SCAN": -0.357, "PBEsol": -0.358, "LAK": -0.35, "HSE06": -0.375}, "equal_relaxation_times": {"r²SCAN": -0.452, "PBEsol": -0.453, "LAK": -0.444, "HSE06": -0.472}}, "transverse_magnetoresistance_at_100_T_nm_percent": {"r²SCAN": 0.027, "PBEsol": 0.027, "LAK": 0.027, "HSE06": 0.028}}, "structure_in_r²SCAN": {"conventional_cell": {"lengths_A": [3.8194, 11.0456, 4.315], "angles_deg": [90.0, 90.0, 90.0]}, "primitive_vectors_A": [[1.9097, -5.5228, 0.0], [1.9097, 5.5228, 0.0], [0.0, 0.0, 4.315]], "fractional_sites": [["La", 0.8673, 0.1327, 0.25], ["La", 0.1327, 0.8673, 0.75], ["Ni", 0.5725, 0.4275, 0.25], ["Ni", 0.4275, 0.5725, 0.75]]}, "notes_on_the_results": {"doubts": ["In HSE06 the program warned of a possible lower state, with a gap or unpaired spins, though true metals can get that warning too. None was searched for.", "For a field along at least one axis, the Hall coefficient's sign depends on the scattering.", "In r²SCAN its ρλ differs 2.3-fold between directions, so a polycrystal's Hall coefficient can lie far from this mean."]}, "run_times": ["r²SCAN relaxation of the crystal, with a search for lower electronic states, in our DFT code (4 atoms): 218 s on 32 vCPUs (AMD EPYC 9755).", "r²SCAN Fermi sheets at 295 K, with their orbits in a magnetic field, in our DFT code, in which at least one calculation stopped for want of memory: 168 s on 16 vCPUs (Intel Xeon).", "r²SCAN Fermi sheets at 295 K, with their orbits in a magnetic field, in our DFT code (4 atoms): 137 s on 16 vCPUs (Intel Xeon).", "r²SCAN Fermi sheets at 0 K, with their orbits in a magnetic field, in our DFT code, 2 runs (4 atoms): 34 to 121 s each on 16 vCPUs (AMD EPYC 9755, Intel Xeon).", "PBEsol Fermi sheets at 295 K, with their orbits in a magnetic field, in our DFT code, in which at least one calculation stopped for want of memory: 95 s on 16 vCPUs (Intel Xeon).", "PBEsol Fermi sheets at 295 K, with their orbits in a magnetic field, in our DFT code (4 atoms): 56 s on 16 vCPUs (Intel Xeon).", "LAK Fermi sheets at 295 K, with their orbits in a magnetic field, in our DFT code, in which at least one calculation stopped for want of memory: 152 s on 16 vCPUs (Intel Xeon).", "LAK Fermi sheets at 295 K, with their orbits in a magnetic field, in our DFT code (4 atoms): 55 s on 16 vCPUs (Intel Xeon).", "HSE06 Fermi sheets at 295 K, with their orbits in a magnetic field, in our DFT code (4 atoms): 314 s on 16 vCPUs (Intel Xeon).", "r²SCAN with spin–orbit coupling Fermi sheets at 295 K, with their orbits in a magnetic field, in our DFT code, in which at least one calculation stopped for want of memory: 210 s on 16 vCPUs (AMD EPYC).", "r²SCAN with spin–orbit coupling Fermi sheets at 295 K, with their orbits in a magnetic field, in our DFT code (4 atoms): 263 s on 16 vCPUs (Intel Xeon).", "r²SCAN phonons and their Hall coefficient, in our DFT code (4 atoms): 2,813 s on 32 vCPUs (Intel Xeon).", "PBEsol relaxation of the crystal, with a search for lower electronic states, in our DFT code (4 atoms): 82 s on 32 vCPUs (AMD EPYC).", "PBEsol phonons and their Hall coefficient, in our DFT code (4 atoms): 2,386 s on 32 vCPUs (AMD EPYC 9755).", "RPBE relaxation of the crystal, with a search for lower electronic states, in our DFT code (4 atoms): 71 s on 32 vCPUs (AMD EPYC).", "RPBE phonons and their Hall coefficient, in our DFT code (4 atoms): 986 s on 32 vCPUs (AMD EPYC).", "r²SCAN Fermi sheets at 295 K, for the sum over their triangles, in our DFT code (4 atoms): 140 s on 16 vCPUs (AMD EPYC).", "PBEsol Fermi sheets at 295 K, for the sum over their triangles, in our DFT code (4 atoms): 17 s on 16 vCPUs (AMD EPYC).", "LAK Fermi sheets at 295 K, for the sum over their triangles, in our DFT code (4 atoms): 57 s on 16 vCPUs (AMD EPYC).", "r²SCAN with spin–orbit coupling Fermi sheets at 295 K, for the sum over their triangles, in our DFT code (4 atoms): 166 s on 16 vCPUs (Intel Xeon)."]}